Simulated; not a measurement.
{"formula": "CsMn2V2O7Cl", "space_group": "Pma2", "property": "electric field gradients and quadrupole couplings", "method": {"name": "r²SCAN+U (U = 1.7 eV on Mn and 1 eV on V)", "program": "dft", "known_error": "In our tests on 74 crystals, none a known magnet or with a U, 83 quadrupole couplings lay typically 10% from the measured ones, but small ones can be far off, and in four salts with nearly degenerate d orbitals Fe's Mössbauer splittings were mostly 1.6 to 3 times too large."}, "notes": ["The gradients are for atoms at rest. Vzz is the tensor's principal value of largest size. A coupling is the size of eQVzz/h, for the isotope's tabulated quadrupole moment Q (Stone, IAEA, INDC(NDS)-0833, 2021). A site's number counts its element's sites in the structure's order.", "The gradients are those of the magnetic state, whose order, uneven filling of the orbitals or slight distortion can give a site a gradient or an asymmetry that the structure's symmetry forbids. Where it makes a site's atoms differ, the largest is given. An NQR line leaves out the hyperfine field of that order, which would split it.", "The remaining notes are on the crystal's structure and ground state.", "In our tests on oxides of divalent Mn or Ni, the gap in r²SCAN with a U was mostly too narrow, by up to 1.8 eV.", "r²SCAN+U can choose the wrong magnetic order, or give one to a crystal that really has none."], "caution": "Some of these results are doubtful; see the notes after them.", "structure": {"cell": {"a": 14.924, "b": 5.546, "c": 5.311}, "sites": [["Cs", "2c", 0.25, 0.0393, 0], ["Mn", "2a", 0, 0, 0.4132], ["Mn", "2b", 0, 0.5, 0.0308], ["V", "4d", 0.1366, 0.5178, 0.5061], ["O", "2c", 0.25, 0.4246, 0.4539], ["O", "4d", 0.0688, 0.3259, 0.3379], ["O", "4d", 0.1139, 0.5027, 0.815], ["O", "4d", 0.1203, 0.8006, 0.4036], ["Cl", "2a", 0, 0, 0.8958]], "relaxed_in": "r²SCAN+U (U = 1.7 eV on Mn and 1 eV on V)", "starting_structure": "a calculated one from the Materials Project"}, "values": {"sites": {"Cs": {"Vzz_1e21_V_per_m2": 3.85, "asymmetry": 0.87, "isotope": "133Cs", "quadrupole_coupling_size_MHz": 0.319, "highest_NQR_line_MHz": 0.063}, "Mn1": {"Vzz_1e21_V_per_m2": 6.22, "asymmetry": 0.16, "isotope": "55Mn", "quadrupole_coupling_size_MHz": 49.6, "highest_NQR_line_MHz": 14.8}, "Mn2": {"Vzz_1e21_V_per_m2": 7.7, "asymmetry": 0.33, "isotope": "55Mn", "quadrupole_coupling_size_MHz": 61.4, "highest_NQR_line_MHz": 18.1}, "V": {"Vzz_1e21_V_per_m2": 2.49, "asymmetry": 0.38, "isotope": "51V", "quadrupole_coupling_size_MHz": 3.14, "highest_NQR_line_MHz": 0.662}, "O1": {"Vzz_1e21_V_per_m2": 3.79, "asymmetry": 0.53, "isotope": "17O", "quadrupole_coupling_size_MHz": 2.35, "highest_NQR_line_MHz": 0.671}, "O2": {"Vzz_1e21_V_per_m2": 2.28, "asymmetry": 0.79, "isotope": "17O", "quadrupole_coupling_size_MHz": 1.41, "highest_NQR_line_MHz": 0.387}, "O3": {"Vzz_1e21_V_per_m2": -3.1, "asymmetry": 0.41, "isotope": "17O", "quadrupole_coupling_size_MHz": 1.92, "highest_NQR_line_MHz": 0.558}, "O4": {"Vzz_1e21_V_per_m2": -2.49, "asymmetry": 0.56, "isotope": "17O", "quadrupole_coupling_size_MHz": 1.54, "highest_NQR_line_MHz": 0.439}, "Cl": {"Vzz_1e21_V_per_m2": -6.82, "asymmetry": 0.74, "Vzz_axis": "along a", "isotope": "35Cl", "quadrupole_coupling_size_MHz": 13.5, "highest_NQR_line_MHz": 7.32}}}, "ground_state": {"method": "r²SCAN+U", "program": "dft", "energy_above_hull_meV_per_atom": 3, "magnetic_order": "antiferromagnetic"}, "notes_on_the_results": {"notes": ["By Löwdin's projections, Cl's p orbital along the axis of Vzz holds 1.91 electrons, and the two across it 1.86 each on average. These counts move charge from anions to cations, so they compare only between sites with like neighbours, and to about 0.03 electron. In our tests an imbalance of under 0.2 electron followed the gradient poorly.", "Where the asymmetry is near 1, Vzz's sign and axis say little."]}, "run_times": {"this_property": ["r²SCAN+U single point with electric field gradients (52 atoms, 48 k-points, spin-polarised): 2.5 min on 16 vCPUs (AMD EPYC).", "r²SCAN+U single point (52 atoms, 48 k-points, spin-polarised): 2.6 min on 16 vCPUs (AMD EPYC).", "Together these used 82 vCPU-minutes."]}}